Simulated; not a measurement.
{"material": "amorphous Si₃N₄", "defect": "interstitial Ag", "method": "These results are calculated by density functional theory, in the hybrid HSE06 unless a key names another functional. The film is modelled by 6 periodic cells, with no surface, which were chosen from 32 for a low energy, a wide gap and few dangling bonds. First learned NEP potentials quenched them from the melt at about 20 K/ps and a chosen density, with springs against gas molecules, and the learned PET-MAD-S 1.6 annealed those. r²SCAN then aged each by keeping whichever of over 100 local disturbances lowered it, and r²SCAN+rVV10 relaxed it to zero stress. Plain r²SCAN then relaxed its atoms once more. Each site is a random hollow of a cell. The film only relaxes about the defect, and isn't melted or annealed with it, so an impurity that was there during growth may be bonded otherwise. The search can move the defect by a bond or more, and to another place at each charge. Our plane-wave PAW DFT code relaxed each charge at fixed volume and spin, first in r²SCAN (500 eV) from distorted starts and from the neighbouring charges' structures, and then in HSE06 (450 eV) from the best of those, and at some sites also from the bond that two holes make in the cell with nothing added, at Γ. Spin–orbit coupling and zero-point motion are left out. Charged cells have Kumagai and Oba's correction, and vertical levels that of Gake et al., both in our own code, with the film's dielectric constants from perturbation theory in r²SCAN, at Γ in one to three of its cells. A carrier that is trapped away from the defect gets a point charge of its own, even in a neutral cell. Where such a neutral has one pair and no spin, the defect's point charge is shifted by the dipole of the ions' moves. With a distant carrier the correction is rough, and can be off by more than the error stated below.", "known_error": "In our tests, mostly on vacancies, H and main-group guests in oxides and nitrides, a site's thermodynamic level in HSE06 moved by 0.05 eV in VASP at the same structures (root mean square), by 0.2 in a cell four times as large, and by 0.2 with 60% more starts, which moved a mean of six sites by 0.1. Most hardly moved, and a few by 1 eV or more. Those starts moved HSE06's vertical levels by 0.4 eV, and formation energies in both HSE06 and r²SCAN by 0.2, apart from two sites in Si₃N₄. Where we compared them, HSE06's gaps of such cells lay from about 1.5 eV under measured ones (SiO₂ and AlN) to about 1 over (Nb₂O₅), so whether a level near an edge is in a real film's gap isn't settled.", "check_against_measurements": "We found no measured level of an identified defect in an amorphous nitride. In HSE06, eleven vertical levels in amorphous oxides were 0.9 eV from measured absorption, photoemission and detrapping energies (root mean square), which misses our bar of 0.6, though an absorption also has the attraction that these leave out. The error in a change was 1.2 eV, against 2.1 for predicting none. HSE06's thermodynamic levels in two silicate glasses failed against redox potentials in melts: under 80% of pairs were in order, and changes were worse than predicting none. A melt compensates each charge and these cells don't, and the errors follow the defect's charge, by about 1 eV for each unit.", "definitions": "A level is the Fermi level at which two relaxed charges are equal in energy, whatever barrier lies between them. A vertical level keeps the atoms of its first charge, and has no attraction between electron and hole. Each method's edges are its own highest filled and lowest empty levels of the same cell with nothing added. They can be tail states, and they and the film's own traps can lie on the miscoordinated atoms that a fast quench leaves. U is the level at which a charge gains an electron less that at which it loses one. It is given only at sites where every carrier is on or beside the defect, and the spin on the Ag changes in both steps with no bond between anions made or broken, so its mean needn't be the difference of the mean levels. A carrier counts as spread if under about half of it lies in a sphere of 15 atoms' volume. So small a cell can't hold a shallow, hydrogen-like state. A state with no unpaired electron is spin-restricted. Each method has its own state of each charge, which is the lowest that it found before any correction, except that one with a spread carrier has to be 0.7 eV lower to count, and one with a carrier trapped elsewhere 0.5 eV. Charges that weren't tried can be lower, as the film itself can trap further carriers. A bond is any contact within 0.45 Å of the covalent radii's sum that no third atom bridges at over 80°. But two cations, or two anions, that have two N or O neighbours in common count as bonded only if they share a filled orbital near the gap. Formation energies have the Fermi level at the method's own valence edge, and exchange atoms with fcc Ag. They leave out what the glass itself gained, where undoing the defect shows a gain. If the Ag held all the change, its formal valence would be the charge.", "charges_tried": ["+3", "+2", "+1", "0", "−1"], "sites": 6, "levels": [{"charges": "+3/+2", "above_valence_edge_in_hse06_ev": {"mean": -0.08, "standard_deviation": 0.69, "sites": 6}, "below_conduction_edge_in_hse06_ev": {"mean": 4.29, "standard_deviation": 0.67, "sites": 6}, "above_valence_edge_by_site_in_hse06_ev": [0.71, -0.74, -0.05, -0.22, 0.72, -0.89], "above_valence_edge_where_all_carriers_are_on_or_beside_the_defect_in_hse06_ev": {"mean": -0.74, "sites": 1}, "above_valence_edge_in_r2scan_ev": {"mean": -0.75, "standard_deviation": 0.42, "sites": 6}, "notes_on_hse06": ["At 4 of the 6 sites it lies below the valence edge, so charge +3 is at best metastable.", "At 3 of the 6 sites a carrier lies mainly on the film's atoms beyond the defect's first neighbours at charge +3 and +2, in a trap that the film has anyway or that the defect made.", "At 2 of the 6 sites a carrier lies mainly on the film's atoms beyond the defect's first neighbours at charge +3, in a trap that the film has anyway or that the defect made."]}, {"charges": "+2/+1", "above_valence_edge_in_hse06_ev": {"mean": -0.04, "standard_deviation": 0.13, "sites": 6}, "below_conduction_edge_in_hse06_ev": {"mean": 4.25, "standard_deviation": 0.27, "sites": 6}, "above_valence_edge_by_site_in_hse06_ev": [0.0, -0.07, -0.28, 0.06, 0.06, 0.01], "above_valence_edge_where_all_carriers_are_on_or_beside_the_defect_in_hse06_ev": {"mean": -0.1, "standard_deviation": 0.17, "sites": 3}, "above_valence_edge_in_r2scan_ev": {"mean": -0.48, "standard_deviation": 0.15, "sites": 6}, "notes_on_hse06": ["At 3 of the 6 sites it lies below the valence edge, so charge +2 is at best metastable.", "At 3 of the 6 sites a carrier lies mainly on the film's atoms beyond the defect's first neighbours at charge +2, in a trap that the film has anyway or that the defect made.", "At 1 of the 6 sites the spin changes on the atoms beside the Ag, and hardly on the Ag itself."]}, {"charges": "+1/0", "above_valence_edge_in_hse06_ev": {"mean": 2.75, "standard_deviation": 0.36, "sites": 6}, "below_conduction_edge_in_hse06_ev": {"mean": 1.46, "standard_deviation": 0.42, "sites": 6}, "above_valence_edge_by_site_in_hse06_ev": [2.36, 3.22, 2.97, 2.4, 2.55, 3.02], "above_valence_edge_where_all_carriers_are_on_or_beside_the_defect_in_hse06_ev": {"mean": 2.82, "standard_deviation": 0.35, "sites": 5}, "above_valence_edge_in_r2scan_ev": {"mean": 2.02, "standard_deviation": 0.37, "sites": 6}, "notes_on_hse06": ["At 1 of the 6 sites a carrier lies mainly on the film's atoms beyond the defect's first neighbours at charge 0, in a trap that the film has anyway or that the defect made."]}, {"charges": "0/−1", "above_valence_edge_in_hse06_ev": {"mean": 2.27, "standard_deviation": 0.62, "sites": 6}, "below_conduction_edge_in_hse06_ev": {"mean": 1.94, "standard_deviation": 0.68, "sites": 6}, "above_valence_edge_by_site_in_hse06_ev": [1.86, 2.57, 2.86, 2.34, 1.24, 2.77], "above_valence_edge_where_all_carriers_are_on_or_beside_the_defect_in_hse06_ev": {"mean": 2.13, "standard_deviation": 0.73, "sites": 4}, "above_valence_edge_in_r2scan_ev": {"mean": 1.67, "standard_deviation": 0.62, "sites": 6}, "notes_on_hse06": ["At 1 of the 6 sites a carrier lies mainly on the film's atoms beyond the defect's first neighbours at charge 0 and −1, in a trap that the film has anyway or that the defect made.", "At 1 of the 6 sites a carrier lies mainly on the film's atoms beyond the defect's first neighbours at charge −1, in a trap that the film has anyway or that the defect made."]}, {"charges": "+3/+1", "above_valence_edge_in_hse06_ev": {"mean": -0.06, "standard_deviation": 0.36, "sites": 6}, "below_conduction_edge_in_hse06_ev": {"mean": 4.27, "standard_deviation": 0.38, "sites": 6}, "above_valence_edge_by_site_in_hse06_ev": [0.35, -0.4, -0.16, -0.08, 0.39, -0.44], "above_valence_edge_where_all_carriers_are_on_or_beside_the_defect_in_hse06_ev": {"mean": -0.4, "sites": 1}, "above_valence_edge_in_r2scan_ev": {"mean": -0.61, "standard_deviation": 0.24, "sites": 6}, "notes_on_hse06": ["At 5 of the 6 sites a carrier lies mainly on the film's atoms beyond the defect's first neighbours at charge +3, in a trap that the film has anyway or that the defect made.", "At 4 of the 6 sites it lies below the valence edge, so charge +3 is at best metastable."]}, {"charges": "+1/−1", "above_valence_edge_in_hse06_ev": {"mean": 2.51, "standard_deviation": 0.45, "sites": 6}, "below_conduction_edge_in_hse06_ev": {"mean": 1.7, "standard_deviation": 0.51, "sites": 6}, "above_valence_edge_by_site_in_hse06_ev": [2.11, 2.89, 2.91, 2.37, 1.89, 2.89], "above_valence_edge_where_all_carriers_are_on_or_beside_the_defect_in_hse06_ev": {"mean": 2.45, "standard_deviation": 0.53, "sites": 4}, "above_valence_edge_in_r2scan_ev": {"mean": 1.84, "standard_deviation": 0.46, "sites": 6}, "notes_on_hse06": ["At 2 of the 6 sites a carrier lies mainly on the film's atoms beyond the defect's first neighbours at charge −1, in a trap that the film has anyway or that the defect made."]}], "vertical_levels": [{"from_charge": "+3", "to_charge": "+2", "above_valence_edge_in_hse06_ev": {"mean": 0.01, "sites": 1}, "below_conduction_edge_in_hse06_ev": {"mean": 4.47, "sites": 1}, "above_valence_edge_by_site_in_hse06_ev": [null, 0.01, null, null, null, null], "notes_on_hse06": ["At 5 of the 6 sites there is no value, as a carrier lay away from the defect, the orbital nearest the gap wasn't the defect's, the changed state wasn't found on it, or a calculation failed. Any mean leaves such sites out."]}, {"from_charge": "+2", "to_charge": "+1", "above_valence_edge_in_hse06_ev": {"mean": 0.78, "standard_deviation": 0.18, "sites": 3}, "below_conduction_edge_in_hse06_ev": {"mean": 3.49, "standard_deviation": 0.13, "sites": 3}, "above_valence_edge_by_site_in_hse06_ev": [null, 0.96, 0.59, 0.79, null, null], "notes_on_hse06": ["At 3 of the 6 sites there is no value, as a carrier lay away from the defect, the orbital nearest the gap wasn't the defect's, the changed state wasn't found on it, or a calculation failed. Any mean leaves such sites out."]}, {"from_charge": "+1", "to_charge": "+2", "above_valence_edge_in_hse06_ev": {"mean": -0.77, "standard_deviation": 0.26, "sites": 2}, "below_conduction_edge_in_hse06_ev": {"mean": 4.93, "standard_deviation": 0.3, "sites": 2}, "above_valence_edge_by_site_in_hse06_ev": [null, null, -0.95, -0.58, null, null], "notes_on_hse06": ["At 4 of the 6 sites there is no value, as a carrier lay away from the defect, the orbital nearest the gap wasn't the defect's, the changed state wasn't found on it, or a calculation failed. Any mean leaves such sites out.", "At 2 of the 6 sites it lies within the valence band."]}, {"from_charge": "0", "to_charge": "+1", "above_valence_edge_in_hse06_ev": {"mean": 1.27, "standard_deviation": 0.65, "sites": 5}, "below_conduction_edge_in_hse06_ev": {"mean": 2.95, "standard_deviation": 0.86, "sites": 5}, "above_valence_edge_by_site_in_hse06_ev": [0.28, 1.09, 1.56, null, 1.4, 2.03], "notes_on_hse06": ["At 1 of the 6 sites there is no value, as a carrier lay away from the defect, the orbital nearest the gap wasn't the defect's, the changed state wasn't found on it, or a calculation failed. Any mean leaves such sites out."]}, {"from_charge": "0", "to_charge": "−1", "above_valence_edge_in_hse06_ev": {"mean": 3.41, "standard_deviation": 0.42, "sites": 4}, "below_conduction_edge_in_hse06_ev": {"mean": 0.89, "standard_deviation": 0.56, "sites": 4}, "above_valence_edge_by_site_in_hse06_ev": [2.82, 3.45, 3.79, null, 3.58, null], "notes_on_hse06": ["At 2 of the 6 sites there is no value, as a carrier lay away from the defect, the orbital nearest the gap wasn't the defect's, the changed state wasn't found on it, or a calculation failed. Any mean leaves such sites out."]}, {"from_charge": "−1", "to_charge": "0", "above_valence_edge_in_hse06_ev": {"mean": 1.56, "standard_deviation": 0.43, "sites": 3}, "below_conduction_edge_in_hse06_ev": {"mean": 2.81, "standard_deviation": 0.53, "sites": 3}, "above_valence_edge_by_site_in_hse06_ev": [1.07, 1.72, 1.88, null, null, null], "notes_on_hse06": ["At 3 of the 6 sites there is no value, as a carrier lay away from the defect, the orbital nearest the gap wasn't the defect's, the changed state wasn't found on it, or a calculation failed. Any mean leaves such sites out."]}], "u_by_charge_in_hse06_ev": {"+2": {"mean": 0.67, "sites": 1}, "+1": {"mean": 3.28, "sites": 1}, "0": {"mean": -0.64, "standard_deviation": 0.5, "sites": 4}}, "states_in_hse06": [{"charge": "+3", "sites_by_where_its_carriers_lie": {"some trapped elsewhere in the film": 5, "on or beside the defect": 1}, "sites_where_it_is_the_lowest_of_the_charges_tried_somewhere_in_the_gap": 2, "sites_by_unpaired_electrons": {"0": 4, "2": 2}, "sites_by_element_with_most_spin": {"N": 2}, "sites_with_a_new_bond_between_anions": {"N–N": 3}, "the_guests_spin_and_bonds_are_of": "the 1 of these sites with no carrier elsewhere", "bonds_of_the_added_Ag": {"N": {"mean_number": 4.0, "mean_length_angstrom": 2.14}}, "formation_energy_in_r2scan_ev": {"mean": 1.63, "standard_deviation": 0.92, "sites": 6}}, {"charge": "+2", "sites_by_where_its_carriers_lie": {"some trapped elsewhere in the film": 3, "on or beside the defect": 3}, "sites_where_it_is_the_lowest_of_the_charges_tried_somewhere_in_the_gap": 2, "sites_by_unpaired_electrons": {"1": 6}, "sites_by_element_with_most_spin": {"N": 6}, "the_guests_spin_and_bonds_are_of": "the 3 of these sites with no carrier elsewhere", "spin_on_the_added_Ag_where_the_state_has_unpaired_electrons": {"mean": 0.19, "standard_deviation": 0.15, "sites": 3}, "bonds_of_the_added_Ag": {"N": {"mean_number": 4.0, "mean_length_angstrom": 2.33}}, "formation_energy_in_r2scan_ev": {"mean": 0.89, "standard_deviation": 0.69, "sites": 6}}, {"charge": "+1", "sites_by_where_its_carriers_lie": {"on or beside the defect": 6}, "sites_where_it_is_the_lowest_of_the_charges_tried_somewhere_in_the_gap": 6, "sites_by_unpaired_electrons": {"0": 6}, "bonds_of_the_added_Ag": {"N": {"mean_number": 2.7, "mean_length_angstrom": 2.34}, "Si": {"mean_number": 0.5, "mean_length_angstrom": 2.62}}, "formation_energy_in_r2scan_ev": {"mean": 0.4, "standard_deviation": 0.7, "sites": 6}}, {"charge": "0", "sites_by_where_its_carriers_lie": {"on or beside the defect": 5, "some trapped elsewhere in the film": 1}, "sites_where_it_is_the_lowest_of_the_charges_tried_somewhere_in_the_gap": 0, "sites_by_unpaired_electrons": {"1": 6}, "sites_by_element_with_most_spin": {"Si": 3, "Ag": 3}, "the_guests_spin_and_bonds_are_of": "the 5 of these sites with no carrier elsewhere", "spin_on_the_added_Ag_where_the_state_has_unpaired_electrons": {"mean": 0.27, "standard_deviation": 0.02, "sites": 5}, "bonds_of_the_added_Ag": {"N": {"mean_number": 2.2, "mean_length_angstrom": 2.36}, "Si": {"mean_number": 1.2, "mean_length_angstrom": 2.46}}, "formation_energy_in_r2scan_ev": {"mean": 2.42, "standard_deviation": 0.97, "sites": 6}}, {"charge": "−1", "sites_by_where_its_carriers_lie": {"on or beside the defect": 4, "some trapped elsewhere in the film": 2}, "sites_where_it_is_the_lowest_of_the_charges_tried_somewhere_in_the_gap": 6, "sites_by_unpaired_electrons": {"0": 6}, "the_guests_spin_and_bonds_are_of": "the 4 of these sites with no carrier elsewhere", "bonds_of_the_added_Ag": {"N": {"mean_number": 2.5, "mean_length_angstrom": 2.42}, "Si": {"mean_number": 0.8, "mean_length_angstrom": 2.36}}, "formation_energy_in_r2scan_ev": {"mean": 4.09, "standard_deviation": 1.32, "sites": 6}}], "film": {"cells": 6, "atoms_in_a_cell": {"N": 64, "Si": 48}, "atoms_of_all_its_cells_by_number_of_bonds_in_r2scan": {"N": {"2": 9, "3": 355, "4": 20}, "Si": {"4": 277, "5": 11}}, "density_in_r2scan_rvv10_g_per_cm3": 3.07, "static_dielectric_constant_in_r2scan": 8.51, "electronic_dielectric_constant_in_r2scan": 4.21, "gap_in_hse06_ev": 4.21, "gap_in_r2scan_ev": 3.29, "cells_found_to_trap_one_hole_stably_with_nothing_added_in_hse06": "6 of 6", "level_of_that_hole_above_valence_edge_in_hse06_ev": {"mean": 0.37, "standard_deviation": 0.08, "sites": 6}, "cells_found_to_trap_one_electron_stably_with_nothing_added_in_hse06": "6 of 6", "level_of_that_electron_above_valence_edge_in_hse06_ev": {"mean": 3.05, "standard_deviation": 0.23, "sites": 6}}, "run_times": ["a batch of r²SCAN relaxations in our DFT code, 129 runs (112 to 113 atoms): 8 to 419 s each on 16 vCPUs (AMD EPYC, Intel Xeon).", "a batch of HSE06 relaxations in our DFT code, 43 runs (112 to 113 atoms): 21 to 479 s each on 16 vCPUs (AMD EPYC).", "a batch of HSE06 single points in our DFT code, 6 runs (113 atoms): 33 to 2,187 s each on 16 vCPUs (AMD EPYC).", "a further HSE06 relaxation in our DFT code, 7 runs (113 atoms): 29 to 405 s each on 16 vCPUs (Intel Xeon).", "a further r²SCAN relaxation in our DFT code, 6 runs (113 atoms): 13 to 57 s each on 16 vCPUs (Intel Xeon)."]}